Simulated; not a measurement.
{"formula": "Cs2Te3", "space_group": "Cmc2_1", "property": "point defect", "of": {"defect": "Br on Te's site", "site": ["Te", "8b", 0.2495, 0.3326, 0.8516]}, "method": {"name": "r²SCAN+rVV10 supercell at one k-point, searched from several starting structures in PBEsol, corrected for its size, and set against HSE06's band edges", "program": "VASP 6.6.1, with our DFT code for the band edges and the permittivity, and pydefect 0.10.1 for the correction"}, "notes": ["Charges from +1 to −1 were calculated, in a supercell of 50 atoms whose images lie 12.1 Å apart. There, at one mean-value k-point, away from Γ, VASP relaxed eleven defect structures with PBEsol, and then, with r²SCAN+rVV10, the best at each charge that the defect held. A relaxation stops, often at its first step in the second functional, once it is predicted to gain under 4 meV more in the first or 8 meV in the second, and that gain is counted. One that runs out of steps may have up to 50 meV left. The size correction (after Kumagai and Oba) uses a static permittivity of 6.0 to 14.5 by axis. Of two sites it is on the one that is lowest at a charge of +1, by 1.52 eV in PBEsol. Its other charges were started only there, and on another site its levels may differ.", "Only the nearest neighbours are listed, so longer bonds may be left out.", "The remaining notes are on the crystal's structure and ground state.", "Without spin–orbit coupling, a narrow gap in r²SCAN+rVV10 of a compound of Sb, Te, Hg or Tl can be too wide as well as too narrow."], "structure": {"cell": {"a": 8.581, "b": 12.132, "c": 8.567}, "sites": [["Cs", "4a", 0, 0.0802, 0], ["Cs", "4a", 0, 0.4095, 0.2168], ["Te", "4a", 0, 0.2808, 0.6539], ["Te", "8b", 0.2495, 0.3326, 0.8516]], "relaxed_in": "r²SCAN+rVV10", "starting_structure": "a calculated one from the Materials Project"}, "values": {"host_band_gap_eV": 1.16, "stable_charges": [1, 0, -1], "transition_levels": [{"charges": "+1/0", "above_valence_band_eV": 0.66, "below_conduction_band_eV": 0.51}, {"charges": "0/-1", "above_valence_band_eV": 0.98, "below_conduction_band_eV": 0.18}], "formation_energy_with_fermi_level_at_valence_band_top_eV": {"+1": -0.05, "0": 0.6, "-1": 1.59}, "formation_energy_with_fermi_level_in_mid_gap_eV": 0.53, "growth_for_these_energies": {"favours_the_defect": "most", "chemical_potentials_from_elements_at_0_K_eV": {"Br": -1.95, "Te": -0.09}, "in_equilibrium_with": ["solid Cs₂Te₅ from the Materials Project", "solid CsBr from the Materials Project"]}, "unpaired_electrons": {"+1": 0, "0": 1, "-1": 0}, "capture_of_a_carrier": {"charge_before": 0, "captures": "hole", "zero_phonon_line_eV": 0.66, "relaxation_energy_eV": 0.2, "mean_phonon_energy_meV": 9, "huang_rhys_factor": 23.2, "classical_barrier_to_nonradiative_capture_eV": 0.26, "emission_peak_if_radiative_eV": 0.46, "emission_width_at_300_K_eV": 0.24}}, "ground_state": {"method": "r²SCAN+rVV10", "program": "our DFT code", "energy_above_hull_meV_per_atom": 0, "magnetic_order": "none"}, "notes_on_the_results": {"notes": ["Aligned by the mean electrostatic potential, HSE06's valence-band top lies 0.28 eV below r²SCAN+rVV10's, and its conduction-band bottom 0.13 eV above r²SCAN+rVV10's, whose gap is 0.76 eV with the supercell's settings. These values leave out spin–orbit coupling, which narrows the ground state's gap by 0.05 eV. Unless it is said below, a deep level stays put while those edges move, so its depth changes by that edge's shift.", "At a charge of +1, it has 3 Te at 3.60 to 4.30 Å and 6 Cs at 3.68 to 3.85 Å, where Te had 3 Te at 2.80 to 4.28 Å and 4 Cs at 3.82 to 3.95 Å, and one Te atom has moved 0.8 Å away from the defect's site. At a charge of 0, with one unpaired electron and 49% of the atoms' spin on two Te, it has 6 Cs at 3.59 to 3.93 Å and 4 Te at 3.60 to 4.38 Å, where Te had 4 Te at 2.80 to 4.30 Å and 3 Cs at 3.82 to 3.95 Å, and lies 0.3 Å off the site. At a charge of −1, it has 6 Cs at 3.46 to 4.22 Å and 3 Te at 3.58 to 4.10 Å, where Te had 2 Te at 2.80 to 3.64 Å and 3 Cs at 3.82 to 3.95 Å, and lies 0.6 Å off the site.", "At a charge of 0 the defect can capture a hole from the valence-band top, which frees 0.66 eV. The atoms then move, by 6.4 amu^½ Å in mass-weighted distance, and give 0.20 eV to phonons, so the emission peaks at 0.46 eV. Of that relaxation, 0.04 eV is the correction for the cell's size, mostly for the ions' polarisation beyond it. The motion and its forces are only those within the cell. By the forces that set off that motion, the phonons' mean energy is 9 meV, and so the Huang–Rhys factor is 23. That makes the band 0.10 eV wide at half its height in the cold, and 0.24 eV at 300 K. The two states' parabolas cross 0.26 eV up, which is the classical barrier to capture without light. Any error in HSE06's gap passes into these energies. Stiff modes rule the phonons' mean energy, so the Huang–Rhys factor is a lower bound. In our tests in GaN, this method's emission peaks were 0.15 to 0.9 eV too low.", "Br₂ is taken as no richer than at 1000 K and 1 bar, and all else is at 0 K. With the Fermi level less than 0.05 eV above the valence-band top its energy is below zero, so it would form until it had pushed the Fermi level back."], "on_the_method": {"known_error": "Twenty donors' levels were 0.15 eV from measured ones on average, but the seven deeper than 0.1 eV were 0.4 off and the worst 1.4; formation energies were 0.5 eV off for Schottky and Frenkel pairs, nearly all in halides, and a like calculation of neutral oxygen vacancies was 0.8 eV off."}}, "run_times": {"this_property": ["Our DFT code, r²SCAN single point, 2 runs (10 atoms): 14 s (3×3×3 k-mesh) and 29 s (90 k-points) on 4 vCPUs (AMD EPYC).", "Our DFT code, r²SCAN single point with band energies (10 atoms, 60 k-points, bands at 78 k-points): 23 s on 16 vCPUs (AMD EPYC).", "Our DFT code, r²SCAN single point with band energies (10 atoms, 60 k-points, bands at 17 k-points): 37 s on 4 vCPUs (AMD EPYC).", "Our DFT code, HSE06 single point with band energies (10 atoms, 48 k-points, bands at 3 k-points): 2.4 min on 32 vCPUs (Intel Xeon).", "Our DFT code, r²SCAN single point with band energies (10 atoms, 48 k-points, bands at 4 k-points): 20 s on 4 vCPUs (AMD EPYC).", "Our DFT code, r²SCAN DFPT Γ-point phonons, permittivity and Born charges with their ground state (10 atoms, 60 k-points, 240-point k-mesh for the density and further k-points of its own for the field's response): 5.3 min on 16 vCPUs (Intel Xeon).", "pydefect, finite-size charge corrections, 12 runs: 2 to 3 s each on 4 vCPUs (Intel Xeon), summing to 25 s.", "Its runs, timed or not, include those on the perfect crystal, and any on an element, but not those behind its hull of competing phases."]}}